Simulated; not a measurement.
{"formula": "Cu2P7", "space_group": "C2/m", "property": "self-trapping of a carrier as a small polaron", "of": {"carrier": "hole"}, "method": {"name": "r²SCAN supercell at one k-point, searched from several distortions in PBEsol, with the carrier's self-interaction avoided by taking its energy from an orbital of the distorted, neutral cell and its forces from a run with a twentieth of it", "program": "VASP 6.6.1, with our DFT code for the permittivities", "known_error": "In 34 cases in oxides and halides, of which only three were free holes, it agreed with measurement on whether a carrier traps itself."}, "notes": ["Only a few of the crystal's bonds and sites were distorted, so a trap elsewhere isn't ruled out."], "structure": {"cell": {"a": 12.646, "b": 7.243, "c": 14.646, "beta": 107.51}, "sites": [["Cu", "4i", 0.0337, 0, 0.3557], ["Cu", "4i", 0.1562, 0, 0.9669], ["Cu", "4i", 0.2813, 0, 0.5732], ["Cu", "4i", 0.3809, 0, 0.2061], ["P", "4i", 0.1042, 0, 0.796], ["P", "4i", 0.2233, 0, 0.4074], ["P", "4i", 0.3462, 0, 0.0442], ["P", "4i", 0.472, 0, 0.6445], ["P", "8j", 0.0192, 0.2538, 0.5781], ["P", "8j", 0.0924, 0.2646, 0.0181], ["P", "8j", 0.1195, 0.3425, 0.1692], ["P", "8j", 0.2017, 0.2422, 0.6225], ["P", "8j", 0.2053, 0.2346, 0.7758]], "relaxed_in": "r²SCAN", "starting_structure": "a calculated one from the Materials Project"}, "values": {"trapping_energy_eV": 0.0}, "ground_state": {"method": "r²SCAN", "program": "our DFT code", "energy_above_hull_meV_per_atom": 0, "magnetic_order": "none"}, "notes_on_the_results": {"notes": ["The supercell has 108 atoms, and its images lie 12.6 Å apart. In that cell, at one mean-value k-point, away from Γ, VASP relaxed seven starting distortions with PBEsol, in which none bound the hole, and then the likeliest of them with r²SCAN. In r²SCAN, at that k-point, the undistorted cell's highest filled orbital is 54% on P and 46% on Cu, counting only what lies within spheres about the atoms.", "No self-trapped hole was found. From the likeliest starting structure it spread too far to count as localised in both functionals, even when the forces that it exerts on the atoms were artificially increased. So the trapping energy is given as 0. A large polaron, wider than the cell, isn't ruled out.", "A starting distortion around a single atom was calculated for Cu and P. A lower state may have been missed, since the starting structures covered one of the nine sites of P.", "The remaining notes are on the crystal's structure and ground state.", "At its size, the gap in r²SCAN is typically 20 to 40% too narrow, by our tests, and can be under half the real one."]}, "run_times": {"this_property": ["Our DFT code, r²SCAN single point (36 atoms, 15 k-points): 27 s on 4 vCPUs (Intel Xeon Platinum 8223CL).", "Our DFT code, r²SCAN DFPT Γ-point phonons, permittivity and Born charges with their ground state (36 atoms, 64 k-points, further k-points of its own for the field's response): 10 min on 16 vCPUs (Intel Xeon 6975P-C)."]}}